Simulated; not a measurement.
{"formula": "Nb2NiZn3", "space_group": "P6_3/mmc", "property": "orbital make-up of the electronic states", "method": {"name": "r²SCAN, with Löwdin's projections of the states", "program": "our DFT code", "known_error": "In our tests on 61 crystals, our DFT code and VASP agreed within 0.05 eV on a centre and 1 point on a share nine times in ten, but another choice of orbitals often changes a share by 10 to 60% of itself, and typically moves a centre by 0.1 eV, or by 0.3 for an early metal's d and 0.7 for a metal's p."}, "notes": ["Our DFT code projects the states on free atoms' orbitals, made orthogonal by Löwdin's method, and our own script averages over energy, so counts and shares are approximate.", "A shell's centre is the mean energy of the middle 80% of its filled states, over all its element's atoms, and its marks are the means around their 10% and 90% points. Its count includes its share of the bonds, so a formally empty shell has one too.", "In our tests against measurement (in arXiv:1505.05245 and arXiv:2007.11150), r²SCAN put the d states of Zn and Cd 1.6 to 3.2 eV too high.", "Energies are from the Fermi level, and states are counted down to −12 eV, or −17 for Nb 4d and Zn 3d. A shell may have gaps between its marks, so its centre is a mean and needn't be a level. Weight in a distant band can pull a mark far out, and the centre too.", "Densities of states are of both spins, and are converged to about 5%, except beside narrow peaks and in dips. Those at the Fermi level are averaged over about 0.1 eV, so beside a steep edge they take in its tail.", "The rest of the states lies in shells that aren't named, such as most elements' outer s, or in no orbital, as between the atoms. Most metals' empty p shells aren't projected on, so their neighbours' counts and shares take in part of that weight."], "caution": "The crystal's structure or ground state is in some doubt; see the notes after the results.", "structure": {"cell": {"a": 4.973, "c": 7.957}, "sites": [["Nb", "4f", "1/3", "2/3", 0.0637], ["Ni", "2a", 0, 0, 0], ["Zn", "6h", 0.8317, 0.6634, 0.25]], "relaxed_in": "r²SCAN", "starting_structure": "a calculated one from the Alexandria database"}, "values": {"filled_shells": {"Nb 4d": {"electrons_per_atom": 4.7, "centre_eV": -1.71, "lower_mark_eV": -5.2, "upper_mark_eV": -0.3}, "Ni 3d": {"electrons_per_atom": 8.9, "centre_eV": -1.99, "lower_mark_eV": -3.1, "upper_mark_eV": -0.8}, "Zn 3d": {"electrons_per_atom": 9.9, "centre_eV": -7.35, "lower_mark_eV": -8.0, "upper_mark_eV": -6.8}}, "states_at_the_fermi_level_per_eV_per_atom": 0.67, "mean_states_per_eV_per_atom_in_ranges_from_the_fermi_level": {"−1.5 to 0 eV": 0.95, "−0.3 to 0 eV": 0.69, "0 to 0.3 eV": 0.73, "0 to 1.5 eV": 0.47}, "shares_at_the_fermi_level_percent": {"Nb 4d": 65, "Ni 3d": 18, "Zn 3d": 2, "the rest": 15}, "states_at_the_fermi_level_per_eV_per_atom_of_its_element": {"Nb 4d": 1.29, "Ni 3d": 0.74, "Zn 3d": 0.023}}, "ground_state": {"method": "r²SCAN", "program": "our DFT code", "energy_above_hull_meV_per_atom": 35, "magnetic_order": "ferromagnetic"}, "notes_on_the_results": {"notes": ["Within 1.5 eV of the Fermi level the density of states, per eV and atom and averaged over about 0.1 eV, is highest (1.30) at −0.80 eV. It stays above half of that from −2.98 to +0.33 eV, which reaches beyond those 1.5 eV. Within 1.5 eV of the Fermi level it is lowest (0.27) at +1.00 eV.", "The remaining notes are on the crystal's structure and ground state.", "DFT often gives a metal weak moments that the real one lacks, so this one's may not be real."]}, "run_times": {"this_property": ["Our DFT code, r²SCAN single point with density of states (12 atoms, 320 k-points, 2,025-point k-mesh for the density of states, spin-polarised): 31 s on 16 vCPUs (AMD EPYC)."]}}